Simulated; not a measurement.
{"formula": "Ag2PbHgCl6", "space_group": "R3", "property": "electric field gradients and quadrupole couplings", "method": {"name": "r²SCAN+rVV10", "program": "dft", "known_error": "These runs use's own PAW data, which differ from the ground state's."}, "notes": ["The gradients are for atoms at rest. Vzz is the tensor's principal value of largest size. A coupling is the size of eQVzz/h, for the isotope's tabulated quadrupole moment Q (Stone, IAEA, INDC(NDS)-0833, 2021). A site's number counts its element's sites in the structure's order.", "Spin–orbit coupling is left out, which can move the gradients at and beside Pb and Hg. In our tests it moved some heavy elements' by next to nothing, and Bi's in Bi₂Se₃ by over half.", "We haven't compared a gradient at Pb and Hg with measurement, so the known error doesn't cover it.", "The remaining notes are on the crystal's structure and ground state.", "r²SCAN+rVV10 puts Cu's and Ag's filled d levels too high, so such a compound's gap is typically 1 to 2 eV too narrow, and can close."], "caution": "Some of these results are doubtful; see the notes after them.", "structure": {"cell": {"a": 6.921, "c": 18.58}, "sites": [["Ag", "3a", 0, 0, 0], ["Ag", "3a", 0, 0, 0.4936], ["Pb", "3a", 0, 0, 0.1982], ["Hg", "3a", 0, 0, 0.6956], ["Cl", "9b", 0.0213, 0.7121, 0.5985], ["Cl", "9b", 0.0132, 0.3436, 0.7608]], "relaxed_in": "r²SCAN+rVV10", "starting_structure": "a calculated one from the Alexandria database"}, "values": {"sites": {"Ag1": {"Vzz_1e21_V_per_m2": 2.33, "asymmetry": 0.0}, "Ag2": {"Vzz_1e21_V_per_m2": 0.45, "asymmetry": 0.0}, "Pb": {"Vzz_1e21_V_per_m2": 5.98, "asymmetry": 0.0}, "Hg": {"Vzz_1e21_V_per_m2": 3.12, "asymmetry": 0.0, "Vzz_axis": "along c", "isotope": "201Hg", "quadrupole_coupling_size_MHz": 29.2, "highest_NQR_line_MHz": 14.6}, "Cl1": {"Vzz_1e21_V_per_m2": -5.84, "asymmetry": 0.85, "isotope": "35Cl", "quadrupole_coupling_size_MHz": 11.5, "highest_NQR_line_MHz": 6.43}, "Cl2": {"Vzz_1e21_V_per_m2": 9.38, "asymmetry": 0.73, "isotope": "35Cl", "quadrupole_coupling_size_MHz": 18.5, "highest_NQR_line_MHz": 10.1}}}, "ground_state": {"method": "r²SCAN+rVV10", "program": "dft", "energy_above_hull_meV_per_atom": 47, "magnetic_order": "none"}, "notes_on_the_results": {"notes": ["Where the asymmetry is near 1, Vzz's sign and axis say little."]}, "run_times": {"this_property": ["r²SCAN+rVV10 single point with electric field gradients (10 atoms, 196 k-points): 38 s on 4 vCPUs (Intel Xeon)."]}}